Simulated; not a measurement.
{"formula": "Y2W3O12", "space_group": "Pbcn", "property": "electronic permittivity and Born charges", "method": {"name": "HSE06 perturbation theory, with the ions held, on the structure from r²SCAN", "program": "dft", "known_error": "In our tests of HSE06 on 19 crystals without moments, the electronic permittivity was typically 2% from the measured one, and at worst 35% too low."}, "notes": ["Those differ slightly, which adds to the error of any difference between the runs, and can by itself fail a check.", "The indices and the reflectance, at normal incidence, hold well below the gap and above the vibrations, and the polarisability is by Clausius and Mossotti's relation. A single permittivity is a mean over directions, and the single index and the reflectance follow from the mean electronic permittivity. The principal indices are listed lowest first, and the birefringence is their spread.", "Tensors have x along a and y in the plane of a and b, and a Born tensor is that of the atom at its site's listed position, with a row for each direction of the field. An element's sites are numbered in the structure's order.", "The structure's stability wasn't tested in HSE06.", "The values leave out spin–orbit coupling.", "The remaining notes are on the crystal's structure and ground state.", "A real form can lie above another if it is made at high pressure or temperature. DFT can also misrank two forms, as r²SCAN puts rutile above anatase, and hcp Co above bcc.", "In a wide-gap oxide of Ti, V, Nb, Ta, Mo or W, the gap in r²SCAN is typically 0 to 15% below the measured edge of absorption, by our tests."], "caution": "Some of these results are doubtful; see the notes after them.", "structure": {"cell": {"a": 14.05, "b": 10.05, "c": 10.158}, "sites": [["Y", "8d", 0.1179, 0.2508, 0.032], ["W", "4c", 0, 0.5256, 0.25], ["W", "8d", 0.143, 0.1085, 0.3844], ["O", "8d", 0.0329, 0.1802, 0.431], ["O", "8d", 0.0616, 0.3727, 0.8646], ["O", "8d", 0.0831, 0.4232, 0.1662], ["O", "8d", 0.139, 0.0658, 0.9121], ["O", "8d", 0.1627, 0.1394, 0.2145], ["O", "8d", 0.236, 0.18, 0.4794]], "relaxed_in": "r²SCAN", "starting_structure": "a calculated one from the Materials Project"}, "values": {"electronic_permittivity": 2.56, "refractive_index": 1.6, "principal_refractive_indices": [1.591, 1.603, 1.609], "birefringence": 0.018, "reflectance_below_the_gap": 0.053, "electronic_polarisability_Å3_per_formula_unit": 29.3, "electronic_permittivity_tensor": [[2.53, 0, 0], [0, 2.59, 0], [0, 0, 2.57]], "born_charges_e": [{"site": "Y", "mean": 4.76, "tensor": [[4.66, -0.12, -0.43], [0.08, 4.84, 0.05], [-0.31, -0.45, 4.79]]}, {"site": "W1", "mean": 3.96, "tensor": [[3.36, 0, 0.18], [0, 4.29, 0], [0.17, 0, 4.22]]}, {"site": "W2", "mean": 4.02, "tensor": [[4.19, 0.16, 0.52], [-0.03, 3.98, -0.27], [0.11, -0.4, 3.9]]}, {"site": "O1", "mean": -1.71, "tensor": [[-3.09, 1.02, 0.62], [1.08, -1.18, -0.23], [0.53, -0.22, -0.85]]}, {"site": "O2", "mean": -1.85, "tensor": [[-1.27, 0.74, -0.86], [0.9, -1.85, 1.42], [-1.09, 1.46, -2.42]]}, {"site": "O3", "mean": -1.71, "tensor": [[-1.43, 0.88, 0.71], [1.05, -2.11, -1.1], [0.82, -1.04, -1.59]]}, {"site": "O4", "mean": -1.83, "tensor": [[-0.73, 0.32, 0.17], [0.19, -3.72, -0.98], [0.1, -1.02, -1.04]]}, {"site": "O5", "mean": -1.76, "tensor": [[-0.77, 0.15, -0.15], [0.05, -0.98, 0.85], [0.03, 0.87, -3.54]]}, {"site": "O6", "mean": -1.91, "tensor": [[-3.25, -1.15, -1.37], [-0.98, -1.13, -0.52], [-1.21, -0.59, -1.36]]}]}, "ground_state": {"method": "r²SCAN", "program": "dft", "energy_above_hull_meV_per_atom": 17, "magnetic_order": "none"}, "notes_on_the_results": {"notes": ["The field's k-mesh was a little too coarse. So HSE06's response is corrected by two thirds of the change that r²SCAN shows from that mesh to a converged one, since HSE06's electronic permittivity changed by about that share in our tests. Uncorrected, the mean electronic permittivity is 2.56.", "The remaining notes are on the crystal's structure and ground state.", "The crystal lies 17 meV per atom above another structure of this formula, one built by analogy in space group C2/c."]}, "run_times": {"this_property": ["HSE06 single point (68 atoms, 2 k-points): 36 s on 16 vCPUs (AMD EPYC).", "HSE06 DFPT permittivity and Born charges with their ground state (68 atoms, 2 k-points): 34 min on 32 vCPUs (AMD EPYC).", "r²SCAN DFPT permittivity and Born charges with their ground state (68 atoms, 2 k-points): 5.8 min on 16 vCPUs (AMD EPYC).", "r²SCAN DFPT permittivity and Born charges with their ground state (68 atoms, 8 k-points, further k-points of its own for the field's response): 88 s on 16 vCPUs (AMD EPYC).", "Together these used 20 vCPU-hours."]}}